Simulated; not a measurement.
{"formula": "C11H22INO2", "space_group": "P2_1", "property": "Bader charges", "method": {"name": "r²SCAN+rVV10, with Bader's analysis of the density", "program": "our DFT code", "known_error": "In our tests on over 100 crystals, our DFT code's and VASP's mean charges of an element differed by 0.01 e in the median, and by about 0.3 e at most, in perchlorates, where our DFT code's match a calculation with all the electrons."}, "notes": ["Sites are numbered by element in the order of the structure's list, and are given only where an element's atoms differ by 0.05 e or more.", "A Bader charge is not an oxidation state: in a salt it's usually smaller, and in an alloy it also counts how the atoms share the space.", "Our own script averages the atoms' charges, and gives any maximum of the density on a bond between two like atoms of a non-metal or metalloid to those atoms.", "The values leave out spin–orbit coupling.", "The remaining notes are on the crystal's structure and ground state.", "In a crystal of molecules, the gap in r²SCAN+rVV10 was typically 35 to 45% narrower than by G₀W₀ in our tests.", "With spin–orbit coupling a gap in r²SCAN+rVV10 is usually too narrow, so it needn't be nearer the real one than the gap without."], "structure": {"cell": {"a": 8.092, "b": 10.51, "c": 7.991, "beta": 109.38}, "sites": [["C", "2a", 0.0104, -0.0014, 0.3383], ["C", "2a", 0.0497, 0.6247, 0.6055], ["C", "2a", 0.0539, 0.5, 0.8659], ["C", "2a", 0.1146, 0.6357, 0.9195], ["C", "2a", 0.1767, 0.8233, 0.7548], ["C", "2a", 0.1899, 0.1406, 0.8363], ["C", "2a", 0.2487, 0.6503, 0.104], ["C", "2a", 0.3258, 0.1218, 0.0191], ["C", "2a", 0.3607, 0.632, 0.7947], ["C", "2a", 0.4342, 0.6061, 0.1193], ["C", "2a", 0.4918, 0.6656, 0.9743], ["H", "2a", 0.0026, 0.6974, 0.9093], ["H", "2a", 0.0491, 0.9731, 0.0814], ["H", "2a", 0.0585, 0.1921, 0.4404], ["H", "2a", 0.0446, 0.418, 0.6122], ["H", "2a", 0.0429, 0.8558, 0.7315], ["H", "2a", 0.0587, 0.1159, 0.8354], ["H", "2a", 0.115, 0.6158, 0.5067], ["H", "2a", 0.1531, 0.9924, 0.3922], ["H", "2a", 0.1627, 0.4344, 0.9205], ["H", "2a", 0.1873, 0.2393, 0.7925], ["H", "2a", 0.2188, 0.8475, 0.6426], ["H", "2a", 0.2044, 0.589, 0.1926], ["H", "2a", 0.2186, 0.0814, 0.7371], ["H", "2a", 0.2656, 0.8645, 0.8752], ["H", "2a", 0.2898, 0.1759, 0.1191], ["H", "2a", 0.3481, 0.7946, 0.2621], ["H", "2a", 0.3317, 0.0217, 0.0588], ["H", "2a", 0.3495, 0.529, 0.7773], ["H", "2a", 0.3986, 0.6716, 0.6863], ["H", "2a", 0.4256, 0.4341, 0.2093], ["H", "2a", 0.4797, 0.1383, 0.7503], ["H", "2a", 0.4967, 0.7688, 0.994], ["O", "2a", 0.2493, 0.7801, 0.1536], ["O", "2a", 0.4443, 0.472, 0.1049], ["N", "2a", 0.1795, 0.6821, 0.7709], ["I", "2a", 0.3746, 0.3514, 0.4739]], "relaxed_in": "r²SCAN+rVV10", "starting_structure": "a measured one from the Crystallography Open Database"}, "values": {"mean_charges_e": {"C": 0.19, "H": 0.09, "O": -1.17, "N": -1.01, "I": -0.71}, "charges_of_unlike_sites_e": {"C1": 0.0, "C2": 0.22, "C3": 0.0, "C4": 0.24, "C5": 0.24, "C6": -0.01, "C7": 0.53, "C8": 0.02, "C9": 0.23, "C10": 0.52, "C11": 0.04, "H1": 0.06, "H2": 0.06, "H3": 0.08, "H4": 0.03, "H5": 0.07, "H6": 0.0, "H7": 0.06, "H8": 0.03, "H9": 0.06, "H10": 0.01, "H11": 0.06, "H12": 0.02, "H13": 0.0, "H14": 0.11, "H15": 0.01, "H16": 0.58, "H17": 0.01, "H18": 0.08, "H19": 0.07, "H20": 0.57, "H21": 0.03, "H22": 0.05}, "mean_basin_volumes_Å3": {"C": 7.7, "H": 6.1, "O": 16.1, "N": 7.2, "I": 57.8}}, "ground_state": {"method": "r²SCAN+rVV10", "program": "our DFT code", "energy_above_hull_meV_per_atom": 117, "magnetic_order": "none"}, "notes_on_the_results": {"notes": ["The remaining notes are on the crystal's structure and ground state.", "Its volume ends 6% smaller than in the measured structure from which it began. The calculation leaves out thermal and zero-point expansion."]}, "run_times": {"this_property": ["Our DFT code, r²SCAN+rVV10 single point with Bader charges (74 atoms, 60 k-points): 40 s on 16 vCPUs (AMD EPYC)."]}}